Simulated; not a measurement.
{"material": "amorphous SiO₂/largely crystalline HfO₂ with an oxide layer of 50% B and 50% Ba, at 10.9×10¹⁴ cations/cm²", "family": "thinner and thicker dipole layers between amorphous silica and largely crystalline hafnia", "design": {"dopant": "B", "codopant": "Ba", "share": 50, "cations": 12}, "added_cations_1e14_per_cm2": {"B": 5.44, "Ba": 5.44}, "method": "Learned potentials made this structure. NEP89 quenched the two films, and PET-MAD relaxed them, and then, with every mass set to 25 u, melted the middle of the stack at 5000 K, held it at 3200 K for 4.5 ps, cooled it to 1400 K in 9 ps and then to 100 K, and relaxed it. r²SCAN at 500 eV (PAW, Γ point, dipole correction) then relaxed it for up to 12 steps, towards 0.12 eV/Å. Atoms tagged 0 stayed where the potentials put them, and those tagged 2 moved as one body. The undoped stacks' and crystalline oxides' values were calculated beforehand in the DFT code, with the same PAW files. A threshold shift is the vacuum step of a blank, which is the same stack with a layer of HfO₂, less this stack's. The blank's layer has as many cations as this one. What HSE06 adds to the blank is taken from a blank with eight. No cell was tested for whether bonds still join the silica to the hafnia.", "check_against_measurements": "At this dose the method failed its check. With La, Al and Y, mean shifts from the blank were 0.37 V off, where predicting no shift gives 0.29, though the three came out in the measured order. From the stack with no layer, which wasn't the check's zero, they were 0.20 V off. The measured values were interpolated or scaled from other doses, and the other elements and quantities are unchecked at this one. No measured shift was compared for B. No measured shift was compared for Ba.", "limits": "There is no silicon channel, gate metal or fixed charge, and the layer was put at the interface by hand. The potentials have no explicit long-range electrostatics. PET-MAD's energies favour large dipoles more than r²SCAN's do, so it probably exaggerates differences between layers. The slab's free faces can set its gap. The melt's height is fixed by an assumed volume for each oxide, which the added thickness mostly repeats.", "note": "This is one small glass. Its step scatters from glass to glass by 0.6 to 1.2 V, depending on the layer, so only the mean of many is a prediction. A state's shares are as the DFT code divides it among the atoms, and another division would give other shares.", "zero_of_the_shifts": "The blank only adds HfO₂ to HfO₂, which should shift nothing, yet its vacuum step lies 0.41 ± 0.05 V from that of the stack with no layer, for an unknown cause. So the zero of these shifts is unsure by about that much, and those from the blank were mostly more negative than the measured ones.", "threshold_shift_of_all_cells_V": {"mean": -1.171, "standard_error": 0.091, "cells": 126, "mean_from_the_stack_with_no_layer": -0.758}, "r2SCAN": {"vacuum_step_hafnia_less_silica_eV": 0.209, "slab_gap_eV": 3.63, "highest_filled_state_shares": {"O": 0.94, "Si": 0.0, "Hf": 0.02, "Ba": 0.02, "B": 0.01}, "lowest_empty_state_shares": {"O": 0.68, "Si": 0.29, "Hf": 0.0, "Ba": 0.02, "B": 0.0}, "threshold_shift_V": -1.352, "largest_force_left_eV_per_angstrom": 1.437, "dopants": {"B": {"effective_coordination_number": 2.94, "oxygen_bond_angstrom": 1.374, "share_of_its_oxygens_on_Si": 0.25, "share_of_its_oxygens_on_Hf": 0.44}, "Ba": {"effective_coordination_number": 5.43, "oxygen_bond_angstrom": 2.702, "share_of_its_oxygens_on_Si": 0.46, "share_of_its_oxygens_on_Hf": 0.39}}, "Si_O_Si_bridges": 43, "oxygens_on_one_Si": 10, "O_O_bonds": 0}, "structure_from_the_learned_potentials": {"cell_angstrom": [10.5, 10.5, 31.0], "elements": "O O O O O O Si O Si Si Si O O O O O Si Si Si O O O O O O Si Si Si O O O Si O O O O Si O O O O Si O O O O Si Si O O Si Si O O Si O O O O O Si Si Si Si O O O Si O O O Si O O Hf O O Hf O Hf O O O Hf O Hf O O O O Hf O Hf Hf Hf Hf O O O O O O Hf O O O Hf O Hf O O O O Hf O O Hf Hf O O O Hf O O Hf O Hf O O O Hf Hf O O O Hf Hf O O O O Hf O O O Ba B O Ba O B Ba O O B O O B Ba Ba O Ba O O O B O O O O B", "tags": "101110011011010001010010011000100001011110010000100011110011111001010101211122122221221112212111211211222111121122221212211221122111221221112221111111111111111111111111111", "positions_angstrom": [[7.815, 2.616, 10.091], [5.072, 6.774, 6.758], [4.884, 6.77, 10.378], [7.6, 4.545, 11.758], [0.251, 8.584, 12.548], [7.881, 7.636, 6.421], [1.552, 8.604, 6.764], [5.722, 9.08, 10.88], [4.392, 5.264, 9.945], [4.148, 9.952, 6.596], [8.286, 10.486, 11.902], [3.372, 4.788, 11.081], [2.979, 3.093, 6.666], [2.068, 5.897, 13.034], [3.766, 5.393, 8.488], [9.77, 1.144, 8.853], [4.413, 2.364, 6.897], [6.037, 1.703, 13.088], [8.202, 1.289, 9.257], [5.752, 4.368, 9.85], [1.189, 4.68, 8.247], [5.832, 3.13, 6.589], [9.833, 0.516, 12.028], [2.469, 7.542, 7.628], [9.342, 5.638, 5.7], [9.37, 7.906, 13.066], [4.592, 10.025, 11.569], [9.357, 4.074, 6.147], [6.7, 7.83, 8.613], [0.802, 9.751, 7.627], [1.226, 6.13, 10.354], [0.252, 5.694, 9.108], [4.373, 0.968, 6.049], [9.897, 6.681, 8.108], [2.63, 5.498, 6.165], [7.426, 6.975, 10.832], [3.447, 0.871, 9.05], [5.755, 2.651, 11.783], [0.776, 9.869, 10.242], [5.947, 2.488, 14.428], [9.283, 6.43, 12.411], [7.42, 2.819, 6.869], [1.883, 1.278, 8.867], [0.896, 3.841, 11.831], [0.444, 3.66, 6.059], [4.423, 2.023, 8.485], [1.805, 4.212, 6.791], [0.62, 0.262, 8.866], [7.564, 1.096, 12.819], [3.784, 10.035, 8.189], [9.432, 7.019, 6.568], [6.34, 7.835, 7.035], [1.809, 0.067, 12.743], [9.408, 5.209, 9.99], [6.187, 7.706, 10.129], [9.226, 7.731, 14.666], [8.34, 2.939, 5.461], [7.462, 1.465, 7.802], [0.076, 1.106, 17.967], [3.847, 0.525, 10.567], [1.779, 5.14, 11.632], [8.487, 5.795, 11.156], [0.832, 1.336, 16.507], [3.541, 6.37, 7.213], [8.438, 3.956, 7.545], [7.88, 0.065, 10.307], [2.795, 9.296, 5.891], [6.704, 3.518, 10.836], [5.598, 9.187, 6.471], [8.226, 8.988, 12.53], [0.24, 7.899, 6.024], [0.589, 10.003, 11.838], [7.845, 3.129, 23.521], [4.164, 5.09, 17.566], [2.834, 6.48, 21.461], [3.648, 1.296, 21.885], [7.844, 10.13, 23.522], [4.006, 1.376, 24.018], [9.142, 5.38, 15.34], [1.341, 6.625, 25.113], [7.889, 1.378, 25.478], [10.373, 6.627, 23.719], [10.372, 3.126, 23.721], [7.911, 3.166, 21.339], [2.636, 4.875, 25.489], [1.341, 3.125, 25.114], [1.288, 7.326, 20.428], [3.587, 8.401, 21.892], [9.16, 1.492, 21.798], [7.888, 4.877, 25.476], [6.596, 3.124, 25.108], [5.587, 10.229, 20.029], [9.258, 4.876, 24.006], [2.816, 3.116, 21.345], [5.21, 4.816, 19.377], [10.075, 8.583, 20.279], [0.195, 1.375, 25.534], [3.937, 4.836, 21.956], [7.747, 1.81, 19.621], [5.449, 1.374, 25.539], [1.587, 1.915, 20.322], [6.508, 1.782, 21.785], [1.342, 10.124, 25.114], [0.194, 4.876, 25.535], [2.595, 6.629, 23.532], [9.097, 4.898, 21.894], [0.037, 5.203, 19.921], [1.528, 4.797, 21.163], [7.205, 0.126, 21.126], [10.371, 10.125, 23.723], [4.138, 6.551, 19.948], [9.696, 3.406, 19.824], [5.119, 10.125, 23.726], [6.595, 6.624, 25.107], [2.636, 1.378, 25.49], [5.448, 8.374, 25.539], [5.133, 8.365, 19.38], [9.259, 1.376, 24.006], [0.764, 10.089, 20.95], [2.594, 3.13, 23.531], [7.846, 6.629, 23.521], [7.776, 6.565, 21.419], [1.707, 7.99, 16.277], [2.636, 8.378, 25.488], [4.008, 8.375, 24.016], [8.977, 8.245, 21.945], [1.92, 7.723, 18.327], [5.448, 4.875, 25.539], [7.888, 8.377, 25.476], [3.949, 3.326, 19.746], [2.716, 10.126, 21.266], [10.2, 1.368, 19.943], [0.194, 8.374, 25.536], [5.12, 3.125, 23.726], [6.566, 6.064, 18.196], [6.596, 10.124, 25.108], [9.259, 8.375, 24.006], [1.101, 5.814, 18.284], [8.002, 7.152, 16.553], [6.7, 4.83, 20.841], [5.12, 6.624, 23.724], [4.006, 4.875, 24.018], [2.594, 10.131, 23.532], [6.298, 3.296, 18.467], [6.77, 1.224, 17.48], [6.641, 4.25, 16.087], [1.976, 9.17, 15.694], [10.197, 1.478, 15.384], [8.626, 9.972, 17.0], [6.417, 7.856, 20.835], [4.337, 6.313, 16.918], [4.342, 6.689, 13.242], [9.131, 6.673, 19.876], [1.733, 10.405, 16.238], [7.06, 7.172, 17.605], [3.125, 9.304, 19.353], [0.198, 8.664, 18.369], [8.817, 6.653, 15.53], [3.961, 1.424, 17.993], [9.724, 2.998, 13.382], [3.525, 9.021, 12.298], [1.656, 4.988, 15.889], [5.135, 0.361, 12.836], [4.723, 6.246, 15.614], [2.685, 9.084, 14.465], [2.651, 9.591, 13.233], [3.988, 7.502, 17.58], [1.929, 2.51, 16.591], [6.623, 8.42, 17.966], [8.818, 10.104, 19.842], [6.955, 2.072, 18.496]]}, "structure_after_r2SCAN": {"cell_angstrom": [10.5, 10.5, 31.0], "elements": "O O O O O O Si O Si Si Si O O O O O Si Si Si O O O O O O Si Si Si O O O Si O O O O Si O O O O Si O O O O Si Si O O Si Si O O Si O O O O O Si Si Si Si O O O Si O O O Si O O Hf O O Hf O Hf O O O Hf O Hf O O O O Hf O Hf Hf Hf Hf O O O O O O Hf O O O Hf O Hf O O O O Hf O O Hf Hf O O O Hf O O Hf O Hf O O O Hf Hf O O O Hf Hf O O O O Hf O O O Ba B O Ba O B Ba O O B O O B Ba Ba O Ba O O O B O O O O B", "tags": "101110011011010001010010011000100001011110010000100011110011111001010101211122122221221112212111211211222111121122221212211221122111221221112221111111111111111111111111111", "positions_angstrom": [[7.831, 2.642, 10.048], [5.072, 6.774, 6.758], [4.898, 6.784, 10.38], [7.616, 4.56, 11.738], [0.307, 8.586, 12.52], [7.881, 7.636, 6.421], [1.552, 8.604, 6.764], [5.774, 9.131, 10.775], [4.43, 5.278, 9.937], [4.148, 9.952, 6.596], [8.341, 10.543, 11.949], [3.419, 4.792, 11.064], [2.979, 3.093, 6.666], [1.812, 5.382, 13.025], [3.766, 5.393, 8.488], [9.77, 1.144, 8.853], [4.413, 2.364, 6.897], [6.041, 1.686, 13.081], [8.202, 1.289, 9.257], [5.782, 4.379, 9.834], [1.189, 4.68, 8.247], [5.832, 3.13, 6.589], [9.891, 0.554, 12.075], [2.469, 7.542, 7.628], [9.342, 5.638, 5.7], [9.424, 7.909, 13.031], [4.642, 10.022, 11.505], [9.357, 4.074, 6.147], [6.7, 7.83, 8.613], [0.802, 9.751, 7.627], [1.244, 6.126, 10.335], [0.252, 5.694, 9.108], [4.373, 0.968, 6.049], [9.897, 6.681, 8.108], [2.63, 5.498, 6.165], [7.446, 7.003, 10.823], [3.447, 0.871, 9.05], [5.795, 2.627, 11.757], [0.771, 9.877, 10.236], [5.806, 2.437, 14.416], [9.332, 6.451, 12.342], [7.42, 2.819, 6.869], [1.883, 1.278, 8.867], [0.958, 3.556, 11.199], [0.444, 3.66, 6.059], [4.423, 2.023, 8.485], [1.805, 4.212, 6.791], [0.62, 0.262, 8.866], [7.605, 1.141, 12.868], [3.784, 10.035, 8.189], [9.432, 7.019, 6.568], [6.34, 7.835, 7.035], [1.889, 0.041, 12.703], [9.394, 5.223, 9.959], [6.2, 7.713, 10.132], [9.296, 7.696, 14.626], [8.34, 2.939, 5.461], [7.462, 1.465, 7.802], [0.337, 0.978, 17.719], [3.879, 0.558, 10.554], [1.759, 4.924, 11.465], [8.488, 5.814, 11.132], [1.222, 1.147, 16.34], [3.541, 6.37, 7.213], [8.438, 3.956, 7.545], [7.918, 0.104, 10.351], [2.795, 9.296, 5.891], [6.729, 3.521, 10.827], [5.598, 9.187, 6.471], [8.29, 9.028, 12.547], [0.24, 7.899, 6.024], [0.625, 10.027, 11.838], [8.143, 3.008, 23.26], [4.461, 5.012, 17.255], [3.078, 6.351, 21.236], [4.002, 1.178, 21.621], [8.143, 10.009, 23.26], [4.305, 1.254, 23.757], [9.304, 5.262, 14.981], [1.639, 6.503, 24.852], [8.187, 1.256, 25.217], [10.671, 6.505, 23.458], [10.67, 3.005, 23.46], [8.206, 3.024, 21.087], [2.934, 4.754, 25.228], [1.64, 3.003, 24.853], [1.482, 7.108, 20.268], [3.846, 8.27, 21.637], [9.451, 1.297, 21.551], [8.187, 4.756, 25.215], [6.894, 3.003, 24.847], [6.1, 9.95, 19.839], [9.557, 4.754, 23.745], [3.096, 2.968, 21.091], [5.408, 4.725, 19.252], [10.356, 8.413, 20.011], [0.493, 1.254, 25.273], [4.295, 4.731, 21.613], [8.179, 1.767, 19.36], [5.747, 1.253, 25.278], [1.926, 1.633, 20.158], [6.844, 1.602, 21.508], [1.64, 10.003, 24.853], [0.493, 4.755, 25.274], [2.893, 6.507, 23.271], [9.395, 4.782, 21.635], [0.324, 5.078, 19.791], [1.812, 4.624, 21.027], [7.663, -0.054, 21.011], [10.669, 10.003, 23.462], [4.092, 6.438, 19.515], [10.116, 3.252, 19.64], [5.418, 10.004, 23.465], [6.894, 6.502, 24.846], [2.934, 1.257, 25.229], [5.746, 8.252, 25.278], [5.423, 8.18, 19.14], [9.557, 1.254, 23.745], [1.025, 9.884, 20.748], [2.892, 3.008, 23.27], [8.144, 6.507, 23.26], [8.034, 6.4, 21.169], [2.018, 7.704, 16.089], [2.934, 8.256, 25.227], [4.306, 8.253, 23.755], [9.083, 8.217, 21.638], [2.314, 7.452, 18.15], [5.747, 4.753, 25.278], [8.186, 8.255, 25.214], [4.102, 3.249, 19.417], [2.97, 10.033, 21.036], [10.509, 1.198, 19.704], [0.492, 8.252, 25.275], [5.418, 3.003, 23.465], [6.704, 6.009, 18.117], [6.894, 10.002, 24.847], [9.557, 8.253, 23.744], [1.417, 5.579, 18.14], [8.396, 6.775, 16.593], [6.99, 4.621, 20.618], [5.418, 6.503, 23.463], [4.305, 4.753, 23.756], [2.892, 10.01, 23.271], [6.523, 3.164, 18.357], [7.39, 1.367, 17.114], [6.941, 4.099, 15.962], [2.016, 8.893, 15.481], [10.884, 2.018, 15.241], [8.989, 9.767, 16.801], [6.444, 7.358, 20.61], [4.742, 6.244, 16.652], [3.98, 6.616, 13.355], [9.371, 6.537, 19.634], [1.383, 10.05, 15.831], [7.363, 7.02, 17.497], [3.47, 9.185, 19.15], [0.611, 8.47, 18.173], [9.026, 6.491, 15.391], [4.634, 1.164, 17.986], [10.017, 3.3, 13.256], [3.56, 8.979, 12.126], [2.025, 4.28, 16.06], [5.196, 0.31, 12.786], [5.293, 6.21, 15.406], [2.814, 8.922, 14.292], [2.725, 9.531, 13.104], [4.361, 7.452, 17.266], [2.634, 1.87, 16.628], [7.002, 8.306, 17.77], [9.145, 9.973, 19.539], [7.412, 2.078, 18.251]]}, "run_times": ["melt and quench of 2 cells with the learned potential PET-MAD, 64 runs (171 atoms): 2,115 to 7,243 s each on 4 vCPUs (AMD EPYC, Intel Xeon).", "r²SCAN relaxation, 126 runs (171 atoms): 145 to 894 s each on 16 vCPUs (AMD EPYC, Intel Xeon).", "HSE06 single point, 4 runs (171 atoms): 556 to 896 s each on 16 vCPUs (AMD EPYC, Intel Xeon)."]}